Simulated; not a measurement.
{"formula": "BaBi2F8", "space_group": "C2/m", "property": "Seebeck coefficient against doping and temperature", "of": {"carriers": "holes"}, "method": {"name": "Boltzmann equation at a constant relaxation time, on r²SCAN's bands with spin–orbit coupling", "program": "The DFT code and BoltzTraP2 26.3.1", "known_error": "In our only tests with gaps over 1 eV in r²SCAN, on three oxides and TiCoSb, whose gaps reach 2.2 eV, it fell short of all 14 measured coefficients, typically by a third."}, "notes": ["BoltzTraP2 interpolated the bands from 253 k-points that symmetry leaves distinct, and misses further points near the edges by about 1 meV.", "Each mass is that of one parabolic band with as many holes and the same conductivity or Seebeck coefficient.", "The values without an axis are for grains of all orientations side by side. In so low a symmetry the axes are the conductivity's principal ones, which are found anew at each doping and temperature.", "While one sign of carrier conducts, the coefficient depends on how the relaxation time changes with energy, and not on its length. The second set of values has scattering in proportion to the density of states, which in doped crystals missed measurements by more, nearly always falling short, and sometimes had the wrong sign.", "The highest power factor is sought among the dopings of 10¹⁷ to 10²¹ per cm³ that give the coefficient the carriers' own sign, and leave the Fermi level within 0.5 eV of the gap.", "Doping only moves the Fermi level in the static crystal's bands, which is crude at 10²¹ per cm³. Phonon drag and polarons are left out, and whether the crystal can be so doped or so heated isn't calculated.", "The remaining notes are on the crystal's structure and ground state.", "Without spin–orbit coupling, the gap in r²SCAN of a compound of Pb, Bi or Po can be far wider than the real one, as it is in PbTe and Bi₂Te₃.", "With spin–orbit coupling a gap in r²SCAN is usually too narrow, so it needn't be nearer the real one than the gap without."], "structure": {"cell": {"a": 7.189, "b": 10.806, "c": 4.374, "beta": 100.86}, "sites": [["Ba", "2a", 0, 0, 0], ["Bi", "4h", 0, 0.3235, 0.5], ["F", "4g", 0, 0.2511, 0], ["F", "4i", 0.3826, 0, 0.2082], ["F", "8j", 0.1857, 0.1365, 0.5649]], "relaxed_in": "r²SCAN", "starting_structure": "a calculated one, made by putting other elements into a structure from the Materials Project or the Crystallography Open Database and relaxing it with the learned potential PET-OMat"}, "values": {"net_doping_per_cm3": [1e+18, 1e+19, 1e+20, 1e+21], "seebeck_coefficient_microvolt_per_K": {"300 K": [622, 424, 233, 73], "600 K": [702, 504, 307, 119], "900 K": [741, 543, 345, 151]}, "seebeck_coefficient_with_scattering_by_density_of_states_microvolt_per_K": {"300 K": [562, 365, 179, 59], "600 K": [661, 463, 269, 101], "900 K": [710, 512, 315, 129]}, "seebeck_coefficient_by_axis_microvolt_per_K": {"best conducting": {"300 K": [629, 432, 240, 80], "600 K": [712, 513, 316, 128], "900 K": [750, 552, 354, 159]}, "second": {"300 K": [618, 420, 227, 61], "600 K": [690, 491, 294, 103], "900 K": [726, 528, 330, 135]}, "third": {"300 K": [610, 412, 220, 68], "600 K": [691, 493, 297, 112], "900 K": [733, 534, 337, 145]}}, "conductivity_over_relaxation_time_1e18_per_ohm_m_s": {"300 K": [0.016, 0.16, 1.6, 13], "600 K": [0.013, 0.13, 1.3, 12], "900 K": [0.012, 0.12, 1.2, 10]}, "conductivity_over_relaxation_time_by_axis_1e18_per_ohm_m_s": {"best conducting": {"300 K": [0.025, 0.25, 2.4, 22], "600 K": [0.022, 0.22, 2.2, 20], "900 K": [0.02, 0.2, 2.0, 19]}, "second": {"300 K": [0.014, 0.14, 1.3, 9.9], "600 K": [0.011, 0.11, 1.1, 8.4], "900 K": [0.0088, 0.088, 0.86, 7.2]}, "third": {"300 K": [0.0095, 0.095, 0.91, 6.6], "600 K": [0.0073, 0.073, 0.71, 5.8], "900 K": [0.0061, 0.061, 0.6, 5.2]}}, "fermi_level_below_the_valence_band_top_eV": {"300 K": [-0.12, -0.06, 0.0, 0.11], "600 K": [-0.3, -0.18, -0.06, 0.1], "900 K": [-0.5, -0.33, -0.14, 0.07]}, "conductivity_mass_in_electron_masses": {"300 K": [1.8, 1.8, 1.8, 2.2], "600 K": [2.1, 2.1, 2.1, 2.4], "900 K": [2.4, 2.4, 2.4, 2.7]}, "seebeck_mass_in_electron_masses": {"300 K": [2.7, 2.7, 2.7, 2.5], "600 K": [2.5, 2.5, 2.5, 2.2], "900 K": [2.3, 2.3, 2.2, 2.1]}, "highest_power_factor_over_relaxation_time_1e10_W_per_m_K2_s": {"300 K": 10, "600 K": 19, "900 K": 24}, "doping_at_that_power_factor_per_cm3": {"300 K": 3e+20, "600 K": 5e+20, "900 K": 7e+20}, "seebeck_coefficient_at_that_power_factor_microvolt_per_K": {"300 K": 150, "600 K": 174, "900 K": 179}, "gap_of_these_bands_eV": 4.12}, "ground_state": {"method": "r²SCAN", "program": "dft", "energy_above_hull_meV_per_atom": 4, "magnetic_order": "none"}, "notes_on_the_results": {"notes": ["The bands have a gap of 4.12 eV, against a gap of 4.87 eV without spin–orbit coupling.", "Within 0.3 eV of their top, the valence bands have maxima at a point near k = (0.38, 0.02, −0.52) (2 valleys). Here k is in the reciprocal axes of the conventional cell. Valleys with a barrier of under 15 meV between them count as one."]}, "run_times": {"this_property": ["r²SCAN+SOC single point with band energies, 2 runs (11 atoms, 72 k-points): 37 s (bands at 201 k-points) and 41 s (bands at 88 k-points) on 16 vCPUs (Intel Xeon).", "BoltzTraP2, band interpolation and Boltzmann transport (11 atoms, 4 bands, 253 irreducible k-points): 4 s on 4 vCPUs (Intel Xeon).", "BoltzTraP2, band interpolation and search for valleys (11 atoms, 4 bands, 253 irreducible k-points): 2 s on 4 vCPUs (Intel Xeon).", "Together these used 21 vCPU-minutes."]}}